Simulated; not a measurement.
{"formula": "NbV3W", "space_group": "C2/m", "property": "magnetic moments under pressure", "method": {"name": "r²SCAN, from cells of slightly less and more volume with the shape and atoms relaxed, at 0 K", "program": "dft", "known_error": "In our tests of r²SCAN on three strongly magnetic metals, the net moment's fall with pressure was within 12% of the measured one in two of them, but three times too small in YFe₂, and in 29 crystals whose d ln m/d ln V was 1 or more, another meta-GGA found no magnetic order in half, and typically differed by a factor of two in the rest."}, "notes": ["The values leave out spin–orbit coupling."], "caution": "Some of these results are doubtful; see the notes after them.", "structure": {"cell": {"a": 12.892, "b": 4.297, "c": 5.411, "beta": 98.73}, "sites": [["Nb", "4i", 0.1982, 0, 0.1473], ["V", "4i", 0.002, 0, 0.7498], ["V", "4i", 0.1974, 0, 0.643], ["V", "4i", 0.4047, 0, 0.0506], ["W", "4i", 0.4009, 0, 0.5478]], "relaxed_in": "r²SCAN", "starting_structure": "a calculated one from the Alexandria database"}, "values": {"log_moment_slope_with_log_volume": null, "hydrostatic_bulk_modulus_GPa": 165}, "ground_state": {"method": "r²SCAN", "program": "dft", "energy_above_hull_meV_per_atom": 87, "magnetic_order": "ferrimagnetic", "kind_of_order_is_decided_in_this_method": false}, "notes_on_the_results": {"notes": ["With 2% less and more volume (steps of 0.02 in ln V), and the shape and atoms relaxed, in the same magnetic order, the pressure changes by +3.18 and −3.40 GPa, which is a bulk modulus of 165 GPa. Each 1% of volume changes a by 0.37%, b by 0.19% and c by 0.46%, and the angles too.", "The integral of the spin density's size, which is 0.43 μB per atom, changes by −52.48% when squeezed and by +22.31% when stretched. Those make no single slope, as where the spin state changes. The squeezed side alone gives a d ln m/d ln V of 26.24 and the stretched side 11.16, and neither counts as a result.", "The remaining notes are on the crystal's structure and ground state.", "DFT often gives a metal weak moments that the real one lacks, so this one's may not be real."]}, "run_times": {"this_property": ["r²SCAN relaxation in a fixed cell, 11 runs (10 atoms, 672 k-points, spin-polarised): from 77 s (2 steps) to 8.0 min (13 steps) on 16 vCPUs (Intel Xeon), summing to 45 min."]}}